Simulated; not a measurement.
{"material": "In(101) on LaB₆(111) (calcium hexaboride structure)", "family": "metal films on borides", "design": {"metal": "In(101)", "substrate": "LaB6(111)"}, "interface": "In(101) on LaB₆(111) (calcium hexaboride structure)", "metal_structure": "body-centred tetragonal", "model": "A clean film on a clean face, at 0 K. It is strained to a common cell with at least six of its atoms to a layer, and never to a smaller one or a multiple of that, even where the two lattices match, so it usually meets the face at many different sites. The work of adhesion is the work to part them, or twice the metal's surface energy if that is less. The contact angle follows from it by the Young–Dupré equation.", "method": "r²SCAN+rVV10 with PAW at 450 eV, in the DFT code. The learned potential PET-MAD searched for the face's reconstruction and the film's placing, and DFT relaxed the lowest that it found, with the ceramic's lower half held and the film's outer layers rigid. There is no dipole correction. Each material's crystal and surface energy, and an insulator's band edges, were calculated once beforehand, and aren't among this design's timed runs.", "check_against_measurements": {"summary": "The work of adhesion was compared with published wetting, mostly read at second hand (Samsonov 1973, Passerone 2006 and 2007, and others). Nearly all is of liquid drops, whose works were divided by 0.78, the median ratio of the liquids' measured tensions to the calculated surface energies. On 18 pairs, changes were 1.21 J/m² off, against 1.36 for predicting none. All 18 were calculated to wet fully, though 13 were measured at over 90°, perhaps on oxidised faces. Each value is then twice the metal's surface energy, whatever the substrate. With one disputed pair, Cu on TiB₂, the method is no better than predicting no change. The height is unchecked. Those pairs are all on TiB₂, ZrB₂ and HfB₂, so the other borides are unchecked, as are films of Sb, Bi and compounds.", "properties": {"work of adhesion": {"bar": "missed, with an error in a change of 1.21 J/m² where at most 0.45 was allowed, and 55% of signs right where 80% were needed", "least_change_taken_as_resolved": "1.3 J/m²"}}}, "caution": "Some of these results are doubtful; see the notes after them.", "work_of_adhesion_J_per_m2": 0.95, "work_to_part_J_per_m2": 0.95, "work_to_part_before_sides_relax_J_per_m2": 1.1, "work_to_part_by_PET_MAD_J_per_m2": 0.6, "given_back_as_sides_relax_J_per_m2": {"film": 0.08, "ceramic": 0.07}, "contact_angle_degrees": 34, "metal_surface_energy_J_per_m2": 0.52, "ceramic_surface_energy_mean_of_both_faces_J_per_m2": 1.83, "first_layer_above_highest_ceramic_atom_angstrom": 2.43, "first_layer_to_nearest_ceramic_atom": {"In–B": {"least_angstrom": 2.46, "mean_angstrom": 2.8, "film_atoms": 13, "film_atoms_near_the_least": 9, "near_means_within_angstrom": 0.35}, "In–La": {"least_angstrom": 3.39, "mean_angstrom": 3.64, "film_atoms": 13, "film_atoms_near_the_least": 10, "near_means_within_angstrom": 0.35}}, "in_the_top_angstrom_of_a_cell_of_the_bare_face": "6 B and 1 La", "area_angstrom2": 119.1, "film_principal_strains": [0.0076, -0.0425], "angle_as_laid_between_film_shortest_in_plane_bond_and_face_shortest_repeat_degrees": 13.9, "k_mesh": [3, 3, 1], "crystals": ["LaB₆ is indexed in Pm-3m, with a = 4.147 Å, as DFT relaxed it. It started from the Crystallography Open Database's entry 2104747, which PET-MAD relaxed first."], "structure_relaxed_by_PET_MAD": {"cell_angstrom": [[5.864, 10.158, 0.0], [-11.729, 0.0, 0.0], [0.0, 0.0, 29.856]], "elements": ["B", "B", "B", "B", "B", "B", "B", "B", "B", "B", "B", "B", "La", "La", "La", "La", "B", "B", "B", "B", "B", "B", "B", "B", "B", "B", "B", "B", "B", "B", "B", "B", "B", "B", "B", "B", "B", "B", "B", "B", "La", "La", "La", "La", "B", "B", "B", "B", "B", "B", "B", "B", "B", "B", "B", "B", "B", "B", "B", "B", "B", "B", "B", "B", "B", "B", "B", "B", "La", "La", "La", "La", "B", "B", "B", "B", "B", "B", "B", "B", "B", "B", "B", "B", "B", "B", "B", "B", "B", "B", "B", "B", "B", "B", "B", "B", "La", "La", "La", "La", "B", "B", "B", "B", "B", "B", "B", "B", "B", "B", "B", "B", "In", "In", "In", "In", "In", "In", "In", "In", "In", "In", "In", "In", "In", "In", "In", "In", "In", "In", "In", "In", "In", "In", "In", "In", "In", "In", "In", "In", "In", "In", "In", "In", "In", "In", "In", "In", "In", "In", "In", "In", "In", "In", "In", "In", "In", "In", "In", "In", "In", "In", "In", "In"], "positions_angstrom": [[-2.124, 4.613, 5.5], [0.809, 9.692, 5.5], [-7.988, 4.613, 5.5], [-5.056, 9.692, 5.5], [0.0, 0.933, 5.501], [2.933, 6.012, 5.501], [-5.864, 0.933, 5.501], [-2.932, 6.012, 5.501], [2.125, 4.612, 5.502], [5.057, 9.691, 5.502], [-3.74, 4.612, 5.502], [-0.808, 9.691, 5.502], [-2.932, 1.693, 5.956], [-0.0, 6.772, 5.956], [-8.797, 1.693, 5.956], [-5.865, 6.772, 5.956], [-0.872, 3.889, 6.272], [2.061, 8.968, 6.272], [-6.736, 3.889, 6.272], [-3.804, 8.968, 6.272], [-0.0, 2.379, 6.272], [2.932, 7.458, 6.272], [-5.865, 2.379, 6.272], [-2.932, 7.458, 6.272], [0.872, 3.889, 6.273], [3.804, 8.968, 6.273], [-4.992, 3.889, 6.273], [-2.06, 8.968, 6.273], [0.881, 2.876, 7.732], [3.814, 7.955, 7.732], [-4.983, 2.876, 7.732], [-2.051, 7.955, 7.732], [-0.0, 4.404, 7.731], [2.932, 9.483, 7.731], [-5.865, 4.404, 7.731], [-2.933, 9.483, 7.731], [-0.882, 2.877, 7.731], [2.05, 7.955, 7.731], [-6.747, 2.877, 7.731], [-3.815, 7.955, 7.731], [0.002, 10.155, 8.316], [-2.93, 5.076, 8.316], [-5.863, 10.155, 8.316], [-8.795, 5.076, 8.316], [-3.812, 2.201, 8.723], [-0.88, 7.28, 8.723], [-9.677, 2.201, 8.723], [-6.744, 7.28, 8.723], [-2.932, 0.677, 8.723], [-0.0, 5.756, 8.723], [-8.797, 0.677, 8.723], [-5.864, 5.756, 8.723], [-2.052, 2.201, 8.723], [0.88, 7.28, 8.723], [-7.917, 2.201, 8.723], [-4.984, 7.28, 8.723], [-2.052, 1.185, 10.172], [0.873, 6.266, 10.17], [-7.918, 1.187, 10.174], [-4.988, 6.263, 10.174], [-2.934, 2.708, 10.176], [-0.003, 7.786, 10.175], [-8.801, 2.705, 10.169], [-5.864, 7.782, 10.17], [-3.806, 1.182, 10.171], [-0.878, 6.262, 10.174], [-9.671, 1.182, 10.172], [-6.744, 6.262, 10.166], [0.002, 3.377, 10.721], [2.943, 8.458, 10.674], [-5.863, 3.374, 10.721], [-2.919, 8.459, 10.723], [-0.869, 0.496, 11.157], [2.05, 5.584, 11.149], [-6.734, 0.511, 11.165], [-3.808, 5.587, 11.175], [-2.935, 4.07, 11.174], [0.002, 9.148, 11.165], [-8.807, 4.067, 11.145], [-5.861, 9.139, 11.157], [-4.983, 0.501, 11.161], [-2.056, 5.584, 11.172], [-10.845, 0.494, 11.156], [-7.931, 5.583, 11.144], [-2.061, 4.576, 12.641], [0.874, 9.654, 12.631], [-7.93, 4.568, 12.598], [-4.979, 9.642, 12.614], [0.014, 0.995, 12.621], [2.925, 6.077, 12.615], [-5.851, 1.014, 12.618], [-2.922, 6.092, 12.64], [2.05, 4.57, 12.605], [5.009, 9.645, 12.622], [-3.804, 4.587, 12.647], [-0.866, 9.664, 12.633], [-2.895, 1.705, 13.02], [0.024, 6.79, 13.043], [-8.804, 1.693, 13.084], [-5.876, 6.744, 13.028], [-0.847, 3.837, 13.491], [2.109, 8.93, 13.451], [-6.722, 3.852, 13.471], [-3.767, 8.931, 13.49], [0.024, 2.412, 13.472], [2.941, 7.504, 13.435], [-5.851, 2.429, 13.474], [-2.889, 7.511, 13.492], [0.832, 3.858, 13.474], [3.766, 8.93, 13.44], [-5.051, 3.89, 13.489], [-2.105, 8.986, 13.498], [-4.716, 8.525, 15.836], [-3.378, 11.929, 16.585], [-6.135, 11.296, 15.704], [-8.865, 9.987, 15.83], [-12.912, 9.942, 15.738], [-1.825, 14.348, 15.716], [-4.987, 14.807, 15.859], [-7.944, 13.85, 15.86], [-10.813, 12.314, 15.817], [-7.636, 7.231, 15.977], [-10.765, 7.69, 16.362], [-7.898, 16.974, 15.91], [1.086, 15.418, 16.064], [-6.06, 7.799, 18.872], [-5.259, 10.916, 18.942], [-8.353, 10.122, 18.908], [-11.497, 9.304, 18.944], [-14.672, 8.597, 18.479], [-4.358, 14.087, 18.891], [-7.482, 13.258, 18.835], [-10.578, 12.445, 18.852], [-1.926, 11.618, 19.12], [-3.265, 17.073, 18.962], [-6.616, 16.392, 18.942], [-9.734, 15.631, 19.021], [-1.113, 14.72, 18.784], [-4.233, 7.271, 21.657], [-3.33, 10.397, 21.657], [-6.488, 9.615, 21.657], [-9.646, 8.834, 21.657], [-12.804, 8.053, 21.657], [-2.428, 13.522, 21.657], [-5.586, 12.741, 21.657], [-8.744, 11.96, 21.657], [-11.902, 11.178, 21.657], [-1.526, 16.648, 21.657], [-4.684, 15.866, 21.657], [-7.842, 15.085, 21.657], [-10.999, 14.304, 21.657], [-4.859, 9.145, 24.356], [-3.957, 12.271, 24.356], [-7.115, 11.489, 24.356], [-10.272, 10.708, 24.356], [-13.43, 9.926, 24.356], [-3.055, 15.396, 24.356], [-6.212, 14.615, 24.356], [-9.37, 13.833, 24.356], [-0.799, 13.052, 24.356], [-8.017, 8.364, 24.356], [-11.175, 7.582, 24.356], [-8.468, 16.959, 24.356], [0.103, 16.177, 24.356]]}, "structure_relaxed_by_DFT": {"cell_angstrom": [[5.864, 10.158, 0.0], [-11.729, 0.0, 0.0], [0.0, 0.0, 29.856]], "elements": ["B", "B", "B", "B", "B", "B", "B", "B", "B", "B", "B", "B", "La", "La", "La", "La", "B", "B", "B", "B", "B", "B", "B", "B", "B", "B", "B", "B", "B", "B", "B", "B", "B", "B", "B", "B", "B", "B", "B", "B", "La", "La", "La", "La", "B", "B", "B", "B", "B", "B", "B", "B", "B", "B", "B", "B", "B", "B", "B", "B", "B", "B", "B", "B", "B", "B", "B", "B", "La", "La", "La", "La", "B", "B", "B", "B", "B", "B", "B", "B", "B", "B", "B", "B", "B", "B", "B", "B", "B", "B", "B", "B", "B", "B", "B", "B", "La", "La", "La", "La", "B", "B", "B", "B", "B", "B", "B", "B", "B", "B", "B", "B", "In", "In", "In", "In", "In", "In", "In", "In", "In", "In", "In", "In", "In", "In", "In", "In", "In", "In", "In", "In", "In", "In", "In", "In", "In", "In", "In", "In", "In", "In", "In", "In", "In", "In", "In", "In", "In", "In", "In", "In", "In", "In", "In", "In", "In", "In", "In", "In", "In", "In", "In", "In"], "positions_angstrom": [[-2.124, 4.613, 5.5], [0.809, 9.692, 5.5], [-7.988, 4.613, 5.5], [-5.056, 9.692, 5.5], [0.0, 0.933, 5.501], [2.933, 6.012, 5.501], [-5.864, 0.933, 5.501], [-2.932, 6.012, 5.501], [2.125, 4.612, 5.502], [5.057, 9.691, 5.502], [-3.74, 4.612, 5.502], [-0.808, 9.691, 5.502], [-2.932, 1.693, 5.956], [-0.0, 6.772, 5.956], [-8.797, 1.693, 5.956], [-5.865, 6.772, 5.956], [-0.872, 3.889, 6.272], [2.061, 8.968, 6.272], [-6.736, 3.889, 6.272], [-3.804, 8.968, 6.272], [-0.0, 2.379, 6.272], [2.932, 7.458, 6.272], [-5.865, 2.379, 6.272], [-2.932, 7.458, 6.272], [0.872, 3.889, 6.273], [3.804, 8.968, 6.273], [-4.992, 3.889, 6.273], [-2.06, 8.968, 6.273], [0.881, 2.876, 7.732], [3.814, 7.955, 7.732], [-4.983, 2.876, 7.732], [-2.051, 7.955, 7.732], [-0.0, 4.404, 7.731], [2.932, 9.483, 7.731], [-5.865, 4.404, 7.731], [-2.933, 9.483, 7.731], [-0.882, 2.877, 7.731], [2.05, 7.955, 7.731], [-6.747, 2.877, 7.731], [-3.815, 7.955, 7.731], [0.002, 10.155, 8.316], [-2.93, 5.076, 8.316], [-5.863, 10.155, 8.316], [-8.795, 5.076, 8.316], [-3.812, 2.201, 8.723], [-0.88, 7.28, 8.723], [-9.677, 2.201, 8.723], [-6.744, 7.28, 8.723], [-2.932, 0.677, 8.723], [0.0, 5.756, 8.723], [-8.797, 0.677, 8.723], [-5.864, 5.756, 8.723], [-2.052, 2.201, 8.723], [0.88, 7.28, 8.723], [-7.917, 2.201, 8.723], [-4.984, 7.28, 8.723], [-2.048, 1.185, 10.166], [0.879, 6.267, 10.163], [-7.913, 1.185, 10.171], [-4.983, 6.263, 10.167], [-2.934, 2.716, 10.165], [-0.001, 7.793, 10.167], [-8.8, 2.71, 10.163], [-5.867, 7.791, 10.164], [-3.814, 1.182, 10.166], [-0.885, 6.264, 10.164], [-9.678, 1.182, 10.167], [-6.747, 6.263, 10.161], [0.001, 3.386, 10.627], [2.934, 8.464, 10.597], [-5.873, 3.388, 10.62], [-2.93, 8.467, 10.626], [-0.881, 0.504, 11.153], [2.05, 5.595, 11.135], [-6.743, 0.512, 11.16], [-3.817, 5.595, 11.157], [-2.934, 4.069, 11.151], [0.004, 9.138, 11.16], [-8.81, 4.066, 11.128], [-5.867, 9.137, 11.15], [-4.977, 0.501, 11.154], [-2.054, 5.595, 11.15], [-10.843, 0.502, 11.148], [-7.923, 5.59, 11.131], [-2.058, 4.578, 12.605], [0.882, 9.65, 12.618], [-7.924, 4.568, 12.567], [-4.979, 9.64, 12.597], [0.01, 1.007, 12.602], [2.93, 6.088, 12.593], [-5.848, 1.018, 12.603], [-2.922, 6.103, 12.61], [2.048, 4.575, 12.582], [4.995, 9.647, 12.612], [-3.808, 4.587, 12.614], [-0.872, 9.659, 12.617], [-2.908, 1.725, 12.942], [0.01, 6.761, 12.969], [-8.804, 1.706, 13.032], [-5.871, 6.748, 12.969], [-0.846, 3.847, 13.458], [2.098, 8.926, 13.481], [-6.715, 3.855, 13.435], [-3.766, 8.94, 13.487], [0.017, 2.419, 13.47], [2.942, 7.502, 13.444], [-5.854, 2.431, 13.46], [-2.887, 7.512, 13.489], [0.827, 3.87, 13.451], [3.768, 8.93, 13.459], [-5.047, 3.896, 13.466], [-2.105, 8.99, 13.505], [-4.578, 8.564, 15.832], [-3.413, 12.068, 16.593], [-6.126, 11.265, 15.699], [-8.883, 10.079, 15.814], [-12.892, 10.029, 15.799], [-1.667, 14.416, 15.721], [-4.907, 14.798, 15.801], [-7.869, 13.85, 15.884], [-10.785, 12.415, 15.785], [-7.529, 7.335, 16.0], [-10.674, 7.704, 16.215], [-7.843, 17.034, 15.924], [1.181, 15.467, 16.087], [-6.073, 7.775, 18.859], [-5.274, 10.872, 18.865], [-8.362, 10.081, 18.847], [-11.481, 9.294, 18.821], [-14.697, 8.605, 18.572], [-4.399, 14.115, 18.839], [-7.458, 13.195, 18.843], [-10.549, 12.443, 18.814], [-1.867, 11.612, 19.019], [-3.303, 17.069, 18.858], [-6.659, 16.361, 18.839], [-9.722, 15.59, 18.955], [-1.151, 14.703, 18.795], [-4.237, 7.251, 21.524], [-3.335, 10.376, 21.524], [-6.493, 9.595, 21.524], [-9.65, 8.814, 21.524], [-12.808, 8.032, 21.524], [-2.433, 13.502, 21.524], [-5.59, 12.72, 21.524], [-8.748, 11.939, 21.524], [-11.906, 11.158, 21.524], [-1.53, 16.627, 21.524], [-4.688, 15.846, 21.524], [-7.846, 15.064, 21.524], [-11.004, 14.283, 21.524], [-4.863, 9.125, 24.223], [-3.961, 12.25, 24.223], [-7.119, 11.469, 24.223], [-10.277, 10.688, 24.223], [-13.434, 9.906, 24.223], [-3.059, 15.376, 24.223], [-6.217, 14.594, 24.223], [-9.374, 13.813, 24.223], [-0.803, 13.032, 24.223], [-8.021, 8.343, 24.223], [-11.179, 7.562, 24.223], [-8.472, 16.938, 24.223], [0.099, 16.157, 24.223]]}, "notes_on_the_results": {"warnings": ["The first layer's atoms have moved sideways against one another by 0.6 Å in rms, so that layer has turned or rearranged under the rest of the film, and the results are for that structure. In PET-MAD this placing takes 0.60 J/m² to part, against a median of 0.58 for all 16."]}, "run_times": ["search of a film's placings with PET-MAD (164 atoms): 108 s on 16 vCPUs (AMD EPYC).", "r²SCAN+rVV10 relaxation of a slab, 5 runs (52 to 164 atoms): 127 to 854 s each on 16 vCPUs (Intel Xeon)."]}